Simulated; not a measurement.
{"formula": "Ca2Ru2SnSi", "space_group": "P4mm", "property": "plasma frequency and Fermi velocity", "method": {"name": "r²SCAN", "program": "The DFT code and BoltzTraP2 26.3.1", "known_error": "In our tests on 28 metals, its plasma frequencies missed the measured ones by 13% in the median and were mostly too high, most of all in the magnets Fe and FeSn, at 1.7 and 2.6 times the measured."}, "notes": ["BoltzTraP2 interpolated the bands from 160 irreducible k-points. The sums over the Fermi surface are at 300 K, without spin–orbit coupling. The plasma frequency is Drude's, unscreened. All electrons are taken to have one mean free path λ, which isn't calculated. Correlations that make electrons heavier are left out."], "values": {"plasma_frequency_eV": 1.91, "rms_fermi_velocity_1e5_m_per_s": 2.95, "resistivity_times_mean_free_path_1e-16_ohm_m2": 43.9, "lowest_plasma_frequency_eV": 1.12, "highest_plasma_frequency_eV": 2.2, "resistivity_times_mean_free_path_along_best_axis_1e-16_ohm_m2": 35.2, "resistivity_times_mean_free_path_along_worst_axis_1e-16_ohm_m2": 87.0}, "structure": {"cell": {"a": 4.389, "c": 6.844}, "sites": [["Ca", "1a", 0, 0, 0], ["Ca", "1b", 0.5, 0.5, 0.3836], ["Ru", "2c", 0.5, 0, 0.7084], ["Sn", "1a", 0, 0, 0.4899], ["Si", "1b", 0.5, 0.5, 0.8489]], "relaxed_in": "r²SCAN", "starting_structure": "a calculated one from the Open Quantum Materials Database"}, "ground_state": {"method": "r²SCAN", "program": "dft", "energy_above_hull_meV_per_atom": 70, "magnetic_order": "none"}, "notes_on_the_results": {"notes": ["The plasma frequency is 2.20 eV in the ab plane and 1.12 along c, with a root mean square of 1.91. On their own k-mesh, these sums have 0.35 states per eV and atom at the Fermi level.", "The resistivity times λ is 35.2 × 10⁻¹⁶ Ω m² in the ab plane and 87.0 along c, with a harmonic mean of 43.9."]}, "run_times": {"this_property": ["r²SCAN single point with band energies, 2 runs (6 atoms, 384 k-points): 19 s (bands at 160 k-points) and 20 s (bands at 72 k-points) on 4 vCPUs (AMD EPYC).", "r²SCAN single point with band energies (6 atoms, 384 k-points, bands at 320 k-points): 13 s on 16 vCPUs (AMD EPYC).", "BoltzTraP2, band interpolation and Boltzmann transport, 2 runs (6 atoms, 6 bands): 3 s (72 irreducible k-points) and 3 s (160 irreducible k-points) on 4 vCPUs (Intel Xeon).", "Together these used 6.5 vCPU-minutes."]}}